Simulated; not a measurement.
{"formula": "K2U2Se5", "space_group": "Cmce", "property": "magnetic ground state among collinear orders", "method": {"name": "r²SCAN+rVV10", "program": "dft", "known_error": "On compounds of Ce, Yb and the actinides in our tests, it told rightly whether a magnet has a net moment or is an antiferromagnet in 29 of 41, and gave moments to 30 of 43 that have no magnetic order. Its competing phases and elements may have used any of our builds. Put on one zero, their energies agreed within 0.13 meV per atom in nine of ten, but about one magnetic run in fifty ended in another state."}, "notes": ["The moments are spins alone, and a site's is that within a sphere whose radius is about 0.4 of its atom's shortest bond.", "A label such as Se1 counts that element's sites, in the structure's order.", "A partly filled 5f shell has several states in r²SCAN, and a calculation can end in one that is up to 0.1 eV per atom above the lowest, with another gap and another ranking of the magnetic orders.", "The moments on uranium are the spins alone, without the orbital moment, which opposes the spin and is usually as large or larger. The real moments on uranium, and their order, may be quite different, or they may vanish.", "r²SCAN puts the filled 5f levels of uranium too high and the empty ones too low, so the real gap may be much wider than r²SCAN's."], "caution": "Some of these results are doubtful; see the notes after them.", "structure": {"cell": {"a": 15.785, "b": 7.951, "c": 7.956}, "sites": [["K", "8d", 0.205, 0, 0], ["U", "8f", 0, 0.1609, 0.3391], ["Se", "4a", 0, 0, 0], ["Se", "16g", 0.1152, 0.1453, 0.6451]], "relaxed_in": "r²SCAN+rVV10", "starting_structure": "a calculated one from the Alexandria database"}, "values": {"magnetic_order": "ferromagnetic", "kind_of_order_is_decided_in_this_method": false, "net_moment_μB_per_formula_unit": 4.0, "magnetisation_T": 0.19, "site_moments_μB": {"U": 2.0, "Se1": -0.07, "Se2": -0.08}, "list_of_orders": [{"order": "spins opposed in none of the U–U pairs at 3.62 Å, half at 4.22 Å, all at 5.97 Å and half at 8.02 Å", "energy_meV_per_magnetic_atom": -32}, {"order": "spins opposed in all of the U–U pairs at 3.62 Å, half at 4.22 Å, none at 5.97 Å and half at 8.02 Å", "energy_meV_per_magnetic_atom": -31}, {"order": "spins opposed in none of the U–U pairs at 3.62 Å, all at 4.22 Å, none at 5.97 Å and all at 8.02 Å", "energy_meV_per_magnetic_atom": -26}, {"order": "spins opposed in none of the U–U pairs at 3.62 Å, all at 4.22 Å, none at 5.97 Å and none at 8.02 Å", "energy_meV_per_magnetic_atom": -26}, {"order": "parallel spins", "energy_meV_per_magnetic_atom": 0}]}, "ground_state": {"method": "r²SCAN+rVV10", "program": "dft", "energy_above_hull_meV_per_atom": 2}, "notes_on_the_results": {"notes": ["By their coarse meshes of k-points, the list's energies can be several meV off.", "The magnetic order is undecided, since the states that were compared may fill their orbitals differently. The values are for the one that ends lowest. The pairs that Se bridges at over 140° are U–Se–U at 5.97 Å (180°).", "This is the lowest state found from 12 collinear starts. The list's distances and energies, per U, are from rougher runs with fewer k-points, on the structure relaxed from parallel spins. With the two compared states relaxed and with the full k-points, the best other state lies 8.3 meV per U higher. The list leaves out further states, from +1.6 up. In the list, the state at 0 is a metal.", "The rougher runs and the final ones disagree by far more than their k-points explain, so they probably reached different fillings of the orbitals. So the differences from parallel spins in the list aren't couplings of the spins, and the order is in doubt.", "Its bands and formation energy have no values with spin–orbit coupling, since the further runs for that didn't find the crystal's gap again, even without the coupling.", "The sizes of their spin moments in μB with the coupling, and in brackets without it, are: U 1.91 (2.06), net 3.79 (4.00) per formula unit."]}}